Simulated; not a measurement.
{"formula": "KLu5Se8", "space_group": "C2/m", "property": "effective masses", "method": {"name": "r²SCAN+rVV10 without spin–orbit coupling or phonons, as the bare bands' conductivity masses, averaged over each edge's carriers at 300 K", "program": "The DFT code and BoltzTraP2 26.3.1", "known_error": "In our tests against HSE06 with spin–orbit coupling, r²SCAN's mean masses were 8% off for the electrons of 12 semiconductors and 13% off for the holes of nine, which were mostly too light."}, "notes": ["A carrier's mass is the harmonic mean over directions.", "The distance to the next band is the least at one k-point, among the states within 0.1 eV of the edge.", "Coordinates of k are in the reciprocal axes of the conventional cell.", "The remaining notes are on the crystal's structure and ground state.", "The gap in r²SCAN+rVV10 is typically 20 to 30% too narrow, by our tests."], "structure": {"cell": {"a": 20.598, "b": 4.015, "c": 9.724, "beta": 104.5}, "sites": [["K", "2a", 0, 0, 0], ["Lu", "2d", 0, 0.5, 0.5], ["Lu", "4i", 0.1545, 0, 0.4525], ["Lu", "4i", 0.2032, 0, 0.8431], ["Se", "4i", 0.0776, 0, 0.6528], ["Se", "4i", 0.2692, 0, 0.3518], ["Se", "4i", 0.3336, 0, 0.0023], ["Se", "4i", 0.4206, 0, 0.6979]], "relaxed_in": "r²SCAN+rVV10", "starting_structure": "a calculated one from the Open Quantum Materials Database"}, "values": {"electron_mass_mₑ": 0.49, "electron_masses_by_direction_mₑ": {"along b": 0.22, "at 29° from the normal to the ab plane": 0.97, "at 7° from [10−1]": 1.6}, "electron_density_of_states_mass_mₑ": 0.68, "effective_density_of_conduction_states_at_300_K_per_cm3": 1.4e+19, "conduction_bottom_at": "zone-boundary point k = (1, 0, 0)", "distance_to_the_next_conduction_band_eV": 0.49, "hole_mass_mₑ": 0.71, "hole_masses_by_direction_mₑ": {"along b": 0.4, "at 8° from the normal to the bc plane": 0.86, "at 8° from c": 1.7}, "hole_density_of_states_mass_mₑ": 0.92, "effective_density_of_valence_states_at_300_K_per_cm3": 2.2e+19, "valence_top_at": "Γ", "distance_to_the_next_valence_band_eV": 0.01}, "ground_state": {"method": "r²SCAN+rVV10", "program": "dft", "energy_above_hull_meV_per_atom": 28, "magnetic_order": "none"}, "run_times": {"this_property": ["r²SCAN+rVV10 single point with band energies, 6 runs (14 atoms, 24 k-points): from 11 s (bands at 48 k-points) to 1.8 min (bands at 320 k-points) on 16 vCPUs, summing to 6.4 min.", "BoltzTraP2, band interpolation and Boltzmann transport (14 atoms, 5 bands, 790 irreducible k-points): 27 s on 4 vCPUs (AMD EPYC).", "Together these used 1.7 vCPU-hours."]}}